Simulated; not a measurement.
{"formula": "CsBaAcBr6", "space_group": "P-31c", "property": "electric field gradients and quadrupole couplings", "method": {"name": "r²SCAN+rVV10", "program": "dft", "known_error": "In our tests on 74 crystals, 83 quadrupole couplings of various elements lay typically 10% from the measured ones, and within 25% four times in five, though small ones can be far off."}, "notes": ["The gradients are for atoms at rest. Vzz is the tensor's principal value of largest size. A coupling is the size of eQVzz/h, for the isotope's tabulated quadrupole moment Q (Stone, IAEA, INDC(NDS)-0833, 2021).", "We haven't compared a gradient at Ac with measurement, so the known error doesn't cover it.", "The values leave out spin–orbit coupling.", "The remaining notes are on the crystal's structure and ground state.", "The gap of a halide in r²SCAN+rVV10 is typically 25 to 35% too narrow, by our tests."], "caution": "Some of these results are doubtful; see the notes after them.", "values": {"sites": {"Cs": {"Vzz_1e21_V_per_m2": 3.13, "asymmetry": 0.0, "isotope": "133Cs", "quadrupole_coupling_size_MHz": 0.26, "highest_NQR_line_MHz": 0.056}, "Ba": {"Vzz_1e21_V_per_m2": 3.1, "asymmetry": 0.0, "isotope": "137Ba", "quadrupole_coupling_size_MHz": 17.7, "highest_NQR_line_MHz": 8.85}, "Ac": {"Vzz_1e21_V_per_m2": 3.82, "asymmetry": 0.0}, "Br": {"Vzz_1e21_V_per_m2": -4.46, "asymmetry": 0.84, "Vzz_axis": "at 83° to its shortest bond (to Ac)", "isotope": "79Br", "quadrupole_coupling_size_MHz": 33.3, "highest_NQR_line_MHz": 18.5}}}, "structure": {"cell": {"a": 8.311, "c": 13.864}, "sites": [["Cs", "2b", 0, 0, 0], ["Ba", "2c", "1/3", "2/3", 0.25], ["Ac", "2d", "2/3", "1/3", 0.25], ["Br", "12i", 0.0156, 0.3822, 0.627]], "relaxed_in": "r²SCAN+rVV10", "starting_structure": "a calculated one from the Alexandria database"}, "ground_state": {"method": "r²SCAN+rVV10", "program": "dft", "energy_above_hull_meV_per_atom": 126, "magnetic_order": "none"}, "notes_on_the_results": {"notes": ["By Löwdin's projections, Br's p orbital along the axis of Vzz holds 1.85 electrons, and the two across it 1.78 each on average. These counts move charge from anions to cations, so they compare only between sites with like neighbours, and to about 0.03 electron. In our tests an imbalance of under 0.2 electron followed the gradient poorly.", "Where the asymmetry is near 1, Vzz's sign and axis say little."]}, "run_times": {"this_property": ["r²SCAN+rVV10 single point with electric field gradients (18 atoms, 48 k-points): 25 s on 16 vCPUs (Intel Xeon).", "r²SCAN+rVV10 single point (18 atoms, 48 k-points): 12 s on 16 vCPUs (AMD EPYC).", "Together these used 9.9 vCPU-minutes."]}}